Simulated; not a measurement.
{"material": "amorphous SiO₂/largely crystalline HfO₂ with an oxide layer of 75% Sn and 25% Ge", "family": "dipole layers between amorphous silica and largely crystalline hafnia", "design": {"dopant": "Sn", "codopant": "Ge", "share": 25}, "added_cations_1e14_per_cm2": {"Ge": 1.81, "Sn": 5.44}, "method": "Learned potentials made this structure. NEP89 quenched the two films, and PET-MAD relaxed them, and then, with every mass set to 25 u, melted the middle of the stack at 5000 K, held it at 3200 K for 4.5 ps, cooled it to 1400 K in 9 ps and then to 100 K, and relaxed it. r²SCAN at 500 eV (PAW, Γ point, dipole correction) then relaxed it for up to 12 steps, towards 0.12 eV/Å. Atoms tagged 0 stayed where the potentials put them, and those tagged 2 moved as one body. The undoped stacks' and crystalline oxides' values were calculated beforehand in the DFT code, with the same PAW files. A threshold shift is the vacuum step of a blank, which is the same stack with a layer of HfO₂, less this stack's.", "check_against_measurements": "This method missed its check: for six elements, differences between mean shifts were 0.32 V off, where 0.25 was allowed and predicting no change gives 0.44. That supports a large change's direction, and not its size. The other quantities are unchecked. No measured shift was compared for Ge. No measured shift was compared for Sn.", "limits": "There is no silicon channel, gate metal or fixed charge, and the layer was put at the interface by hand. The potentials have no explicit long-range electrostatics. PET-MAD's energies favour large dipoles more than r²SCAN's do, so it probably exaggerates differences between layers. The slab's free faces can set its gap. The melt's height is fixed by an assumed volume for each oxide, which the added thickness mostly repeats.", "note": "This is one small glass. Its step scatters from glass to glass by 0.6 to 1.2 V, depending on the layer, so only the mean of many is a prediction. A state's shares are as the DFT code divides it among the atoms, and another division would give other shares.", "zero_of_the_shifts": "The blank only adds HfO₂ to HfO₂, which should shift nothing, yet its vacuum step lies 0.26 ± 0.05 V from that of the stack with no layer, for an unknown cause. So the zero of these shifts is unsure by about that much, and those from the blank were mostly more negative than the measured ones.", "threshold_shift_of_all_cells_V": {"mean": 0.03, "standard_error": 0.074, "cells": 123, "mean_from_the_stack_with_no_layer": 0.295}, "r2SCAN": {"vacuum_step_hafnia_less_silica_eV": -1.492, "slab_gap_eV": 3.103, "highest_filled_state_shares": {"O": 0.95, "Si": 0.01, "Hf": 0.03, "Sn": 0.01, "Ge": 0.0}, "lowest_empty_state_shares": {"O": 0.58, "Si": 0.02, "Hf": 0.05, "Sn": 0.32, "Ge": 0.04}, "threshold_shift_V": -0.33, "largest_force_left_eV_per_angstrom": 0.12, "dopants": {"Ge": {"effective_coordination_number": 3.96, "oxygen_bond_angstrom": 1.756, "share_of_its_oxygens_on_Si": 0.38, "share_of_its_oxygens_on_Hf": 0.12}, "Sn": {"effective_coordination_number": 4.6, "oxygen_bond_angstrom": 2.013, "share_of_its_oxygens_on_Si": 0.36, "share_of_its_oxygens_on_Hf": 0.41}}, "Si_O_Si_bridges": 41, "oxygens_on_one_Si": 14, "O_O_bonds": 0}, "structure_from_the_learned_potentials": {"cell_angstrom": [10.5, 10.5, 29.0], "elements": "O O Si O O O O O O Si Si Si Si O O Si O Si O O O Si Si O O Si O O Si O O O O Si O Si Si O O Si O O O O O O O O Si O O O Si O O O O Si Si Si Si O Si Si O O O O O Si O O Hf O O Hf O Hf Hf O O O Hf Hf O O Hf O Hf O Hf O O O Hf O Hf O O O O O Hf O O O O O O O O O O O O O O O O Hf O O Hf Hf O O O Hf O O Hf Hf O O O Hf O O Hf Hf O Hf Hf Hf O O Sn Ge O O O O Sn O O O O Sn Sn Sn O Sn O O O O O Ge", "tags": "110010010100100011101110111010101001111001101001011001010110000100111010212121212121211122222212111112212222111211112111111211222211222212212122111111111111111111111111", "positions_angstrom": [[2.217, 2.141, 12.766], [4.256, 8.568, 9.787], [0.344, 5.976, 6.068], [9.718, 9.804, 5.257], [5.275, 9.067, 12.4], [4.152, 6.838, 7.755], [7.251, 0.693, 5.141], [9.15, 4.789, 11.264], [0.529, 8.757, 7.375], [8.066, 0.966, 12.641], [0.458, 9.596, 8.747], [3.5, 6.407, 6.328], [4.045, 5.8, 14.246], [6.832, 5.11, 6.618], [0.654, 3.058, 7.8], [5.507, 4.121, 6.486], [6.724, 10.367, 9.63], [9.354, 8.978, 11.246], [7.461, 5.352, 8.905], [6.113, 8.684, 7.761], [1.578, 2.064, 10.232], [6.196, 4.307, 9.287], [9.405, 6.154, 12.147], [4.323, 5.068, 5.871], [0.158, 9.116, 12.198], [1.149, 7.964, 12.778], [6.081, 2.309, 16.368], [5.189, 3.599, 7.994], [0.477, 2.106, 9.096], [5.562, 2.706, 5.614], [4.046, 5.603, 12.631], [8.28, 10.356, 7.344], [8.759, 2.34, 12.116], [6.818, 10.139, 8.027], [4.544, 0.043, 5.224], [2.802, 2.264, 11.267], [3.842, 5.253, 11.062], [2.911, 6.382, 10.32], [9.667, 9.33, 9.688], [5.759, 1.071, 5.778], [3.595, 9.379, 7.375], [1.845, 8.119, 17.303], [7.08, 3.252, 10.199], [9.48, 6.137, 6.998], [3.246, 3.781, 10.951], [8.721, 3.647, 7.348], [3.735, 7.748, 5.366], [1.681, 8.841, 9.595], [0.486, 8.895, 5.741], [9.575, 2.57, 9.738], [8.787, 7.456, 11.341], [1.92, 6.02, 6.546], [4.563, 8.34, 8.179], [8.602, 0.766, 14.155], [1.916, 9.595, 5.296], [5.251, 5.187, 10.251], [0.292, 7.362, 5.172], [2.804, 8.009, 10.413], [4.717, 9.646, 16.773], [8.717, 0.44, 5.873], [3.476, 9.358, 5.747], [0.119, 4.393, 5.589], [10.071, 3.192, 6.583], [8.62, 3.306, 10.82], [9.642, 1.796, 5.871], [0.574, 0.648, 8.371], [2.576, 8.253, 12.002], [3.93, 1.16, 10.894], [8.379, 0.166, 18.336], [8.234, 5.179, 7.485], [8.349, 10.106, 11.798], [5.866, 0.78, 7.374], [6.645, 5.874, 22.332], [6.619, 5.338, 20.159], [4.896, 6.988, 22.041], [6.728, 6.675, 17.965], [6.644, 4.501, 23.805], [4.763, 4.317, 19.724], [1.398, 3.21, 23.433], [6.492, 8.211, 19.626], [3.147, 4.501, 23.803], [6.605, 0.284, 20.238], [8.397, 8.461, 23.428], [2.909, 1.887, 18.2], [1.399, 9.716, 21.846], [10.126, 0.299, 20.269], [8.495, 4.474, 19.738], [7.976, 5.085, 17.9], [3.145, 5.874, 22.33], [3.146, 9.751, 23.804], [10.146, 0.628, 22.328], [10.146, 4.504, 23.805], [3.146, 2.06, 23.859], [6.646, 7.31, 23.857], [1.488, 9.7, 19.75], [1.398, 4.465, 21.849], [1.427, 4.462, 16.251], [10.212, 5.972, 16.36], [4.211, 7.406, 14.515], [3.261, 10.43, 16.748], [5.48, 0.005, 17.929], [8.394, 4.466, 21.85], [8.397, 3.21, 23.432], [8.428, 7.787, 18.245], [10.146, 2.062, 23.857], [3.145, 7.31, 23.855], [4.896, 1.739, 22.042], [10.146, 7.313, 23.856], [1.257, 0.643, 18.339], [3.127, 5.699, 20.18], [10.496, 3.728, 15.067], [8.395, 9.715, 21.844], [8.966, 2.123, 16.963], [7.15, 6.748, 16.067], [3.279, 0.459, 20.005], [10.147, 5.68, 20.169], [8.396, 6.99, 22.041], [1.085, 0.987, 15.138], [3.124, 10.135, 14.161], [6.823, 1.614, 18.026], [10.483, 8.452, 19.35], [10.208, 3.166, 20.017], [9.945, 1.681, 18.694], [6.646, 0.625, 22.332], [4.697, 8.189, 17.53], [2.922, 3.215, 19.712], [10.146, 9.754, 23.798], [1.397, 8.46, 23.428], [4.896, 9.712, 21.847], [1.398, 1.742, 22.042], [8.377, 9.296, 19.695], [1.274, 4.439, 19.678], [4.897, 4.463, 21.847], [6.647, 2.06, 23.858], [6.647, 9.751, 23.803], [4.897, 8.458, 23.431], [1.058, 3.125, 17.934], [8.396, 1.741, 22.041], [3.146, 0.625, 22.333], [3.213, 6.954, 18.405], [1.396, 6.99, 22.04], [5.026, 9.573, 19.776], [10.145, 5.876, 22.333], [4.897, 3.209, 23.43], [10.214, 9.363, 16.354], [0.513, 6.52, 12.313], [5.528, 0.095, 11.16], [5.917, 3.335, 14.984], [5.088, 2.595, 18.759], [2.887, 2.773, 16.273], [2.68, 5.316, 14.996], [3.154, 8.41, 19.781], [1.569, 9.535, 15.678], [7.667, 3.683, 14.771], [4.825, 5.665, 18.196], [6.486, 1.171, 12.472], [5.277, 4.987, 14.946], [2.996, 1.703, 14.508], [8.459, 5.421, 15.417], [10.267, 7.708, 17.428], [5.464, 9.628, 15.35], [9.739, 1.928, 15.184], [8.75, 6.079, 13.597], [1.767, 5.575, 17.985], [1.351, 8.06, 14.358], [7.928, 2.627, 19.308], [4.757, 2.47, 13.991], [4.536, 9.024, 13.95]]}, "structure_after_r2SCAN": {"cell_angstrom": [10.5, 10.5, 29.0], "elements": "O O Si O O O O O O Si Si Si Si O O Si O Si O O O Si Si O O Si O O Si O O O O Si O Si Si O O Si O O O O O O O O Si O O O Si O O O O Si Si Si Si O Si Si O O O O O Si O O Hf O O Hf O Hf Hf O O O Hf Hf O O Hf O Hf O Hf O O O Hf O Hf O O O O O Hf O O O O O O O O O O O O O O O O Hf O O Hf Hf O O O Hf O O Hf Hf O O O Hf O O Hf Hf O Hf Hf Hf O O Sn Ge O O O O Sn O O O O Sn Sn Sn O Sn O O O O O Ge", "tags": "110010010100100011101110111010101001111001101001011001010110000100111010212121212121211122222212111112212222111211112111111211222211222212212122111111111111111111111111", "positions_angstrom": [[2.13, 2.245, 12.696], [4.232, 8.578, 9.781], [0.344, 5.976, 6.068], [9.718, 9.804, 5.257], [5.168, 9.01, 12.292], [4.152, 6.838, 7.755], [7.251, 0.693, 5.141], [9.149, 4.665, 11.198], [0.529, 8.757, 7.375], [7.959, 0.842, 12.543], [0.458, 9.596, 8.747], [3.5, 6.407, 6.328], [3.918, 5.751, 14.136], [6.832, 5.11, 6.618], [0.654, 3.058, 7.8], [5.507, 4.121, 6.486], [6.693, 10.378, 9.618], [9.291, 8.885, 11.173], [7.467, 5.331, 8.906], [6.113, 8.684, 7.761], [1.463, 2.12, 10.243], [6.182, 4.308, 9.271], [9.37, 6.058, 12.036], [4.323, 5.068, 5.871], [0.09, 9.022, 12.131], [1.076, 7.871, 12.712], [5.957, 2.269, 16.199], [5.189, 3.599, 7.994], [0.414, 2.097, 9.073], [5.562, 2.706, 5.614], [3.95, 5.568, 12.529], [8.28, 10.356, 7.344], [8.707, 2.203, 12.042], [6.818, 10.139, 8.027], [4.544, 0.043, 5.224], [2.736, 2.28, 11.203], [3.814, 5.234, 10.959], [2.876, 6.362, 10.22], [9.642, 9.318, 9.648], [5.759, 1.071, 5.778], [3.595, 9.379, 7.375], [1.706, 8.149, 17.172], [7.011, 3.222, 10.188], [9.48, 6.137, 6.998], [3.279, 3.74, 10.799], [8.721, 3.647, 7.348], [3.735, 7.748, 5.366], [1.667, 8.844, 9.595], [0.486, 8.895, 5.741], [9.461, 2.463, 9.648], [8.774, 7.346, 11.196], [1.92, 6.02, 6.546], [4.563, 8.34, 8.179], [8.45, 0.655, 14.073], [1.916, 9.595, 5.296], [5.247, 5.229, 10.204], [0.292, 7.362, 5.172], [2.778, 7.981, 10.382], [4.601, 9.643, 16.578], [8.717, 0.44, 5.873], [3.476, 9.358, 5.747], [0.119, 4.393, 5.589], [10.071, 3.192, 6.583], [8.56, 3.205, 10.768], [9.642, 1.796, 5.871], [0.574, 0.648, 8.371], [2.525, 8.17, 11.975], [3.782, 1.088, 10.859], [8.266, 0.125, 18.126], [8.234, 5.179, 7.485], [8.246, 9.956, 11.755], [5.866, 0.78, 7.374], [6.529, 5.837, 22.113], [6.512, 5.311, 19.926], [4.78, 6.951, 21.822], [6.622, 6.608, 17.734], [6.527, 4.464, 23.585], [4.647, 4.299, 19.508], [1.281, 3.174, 23.213], [6.358, 8.171, 19.414], [3.03, 4.465, 23.584], [6.488, 0.247, 20.02], [8.28, 8.424, 23.209], [2.796, 1.859, 18.033], [1.282, 9.679, 21.626], [10.014, 0.272, 20.054], [8.387, 4.43, 19.53], [7.871, 5.006, 17.671], [3.028, 5.837, 22.111], [3.029, 9.714, 23.585], [10.03, 0.591, 22.109], [10.03, 4.467, 23.586], [3.03, 2.024, 23.64], [6.53, 7.274, 23.638], [1.362, 9.658, 19.524], [1.281, 4.428, 21.629], [1.271, 4.439, 16.082], [10.114, 5.951, 16.217], [4.086, 7.354, 14.428], [3.148, 10.431, 16.562], [5.377, -0.026, 17.733], [8.278, 4.429, 21.63], [8.28, 3.173, 23.213], [8.286, 7.766, 18.018], [10.03, 2.026, 23.637], [3.029, 7.273, 23.636], [4.78, 1.702, 21.823], [10.03, 7.276, 23.637], [1.135, 0.616, 18.121], [3.011, 5.678, 19.965], [10.225, 3.76, 14.947], [8.278, 9.678, 21.625], [8.827, 2.1, 16.784], [7.064, 6.633, 15.85], [3.15, 0.432, 19.782], [10.03, 5.656, 19.938], [8.279, 6.953, 21.822], [0.932, 0.985, 14.964], [2.972, 10.096, 13.995], [6.719, 1.575, 17.845], [10.332, 8.426, 19.154], [10.1, 3.14, 19.832], [9.827, 1.66, 18.505], [6.529, 0.588, 22.112], [4.556, 8.189, 17.331], [2.802, 3.201, 19.51], [10.029, 9.717, 23.579], [1.281, 8.424, 23.209], [4.779, 9.675, 21.628], [1.281, 1.705, 21.822], [8.233, 9.264, 19.485], [1.156, 4.421, 19.468], [4.781, 4.426, 21.627], [6.53, 2.024, 23.639], [6.53, 9.715, 23.584], [4.78, 8.421, 23.211], [0.917, 3.109, 17.741], [8.279, 1.704, 21.821], [3.029, 0.588, 22.113], [3.1, 6.939, 18.201], [1.279, 6.954, 21.82], [4.907, 9.528, 19.566], [10.029, 5.839, 22.113], [4.781, 3.173, 23.211], [10.062, 9.345, 16.151], [0.476, 6.426, 12.225], [5.398, 0.036, 11.067], [5.786, 3.272, 14.806], [4.976, 2.567, 18.58], [2.753, 2.743, 16.104], [2.529, 5.277, 14.836], [3.037, 8.381, 19.592], [1.425, 9.54, 15.53], [7.516, 3.613, 14.532], [4.708, 5.648, 17.983], [6.394, 1.101, 12.35], [5.111, 4.904, 14.845], [2.892, 1.658, 14.383], [8.398, 5.287, 15.259], [10.126, 7.701, 17.228], [5.332, 9.617, 15.155], [9.57, 1.904, 14.996], [8.691, 6.026, 13.472], [1.681, 5.546, 17.767], [1.248, 7.992, 14.293], [7.831, 2.581, 19.13], [4.649, 2.38, 13.823], [4.373, 8.956, 13.805]]}, "run_times": ["melt and quench of 2 cells with the learned potential PET-MAD, 64 runs (168 atoms): 3,478 to 8,667 s each on 4 vCPUs (AMD EPYC).", "r²SCAN relaxation, 128 runs (168 atoms): 98 to 833 s each on 16 vCPUs (AMD EPYC, Intel Xeon).", "HSE06 single point, 4 runs (168 atoms): 520 to 907 s each on 16 vCPUs (AMD EPYC, Intel Xeon)."]}